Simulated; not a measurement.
{"formula": "Li3LuP2", "space_group": "P-3m1", "property": "electric field gradients and quadrupole couplings", "method": {"name": "r²SCAN", "program": "dft", "known_error": "In our tests on 74 crystals, 83 quadrupole couplings of various elements lay typically 10% from the measured ones, and within 25% four times in five, though small ones can be far off."}, "notes": ["The gradients are for atoms at rest. Vzz is the tensor's principal value of largest size. A coupling is the size of eQVzz/h, for the isotope's tabulated quadrupole moment Q (Stone, IAEA, INDC(NDS)-0833, 2021). A site's number counts its element's sites in the structure's order.", "Spin–orbit coupling is left out, which can move the gradients at and beside Lu. In our tests it moved some heavy elements' by next to nothing, and Bi's in Bi₂Se₃ by over half."], "values": {"sites": {"Li1": {"Vzz_1e21_V_per_m2": -0.044, "asymmetry": 0.0, "Vzz_axis": "along c", "isotope": "7Li", "quadrupole_coupling_size_MHz": 0.043, "highest_NQR_line_MHz": 0.021}, "Li2": {"Vzz_1e21_V_per_m2": 0.027, "asymmetry": 0.0, "Vzz_axis": "along c (towards a neighbouring P)", "isotope": "7Li", "quadrupole_coupling_size_MHz": 0.026, "highest_NQR_line_MHz": 0.013}, "Lu": {"Vzz_1e21_V_per_m2": -2.25, "asymmetry": 0.0, "isotope": "175Lu", "quadrupole_coupling_size_MHz": 190, "highest_NQR_line_MHz": 40.7}, "P": {"Vzz_1e21_V_per_m2": 0.35, "asymmetry": 0.0}}}, "structure": {"cell": {"a": 4.055, "c": 6.5}, "sites": [["Li", "1a", 0, 0, 0], ["Li", "2d", "1/3", "2/3", 0.1493], ["Lu", "1b", 0, 0, 0.5], ["P", "2d", "1/3", "2/3", 0.7473]], "relaxed_in": "r²SCAN", "starting_structure": "a calculated one, made by putting other elements into a structure from the Materials Project or the Crystallography Open Database and relaxing it with the learned potential PET-OMat"}, "ground_state": {"method": "r²SCAN", "program": "dft", "energy_above_hull_meV_per_atom": 7, "magnetic_order": "none"}, "notes_on_the_results": {"notes": ["The remaining notes are on the crystal's structure and ground state.", "At its size, the gap in r²SCAN is typically 20 to 40% too narrow, by our tests, and can be under half the real one."]}, "run_times": {"this_property": ["r²SCAN single point with electric field gradients (6 atoms, 450 k-points): 10 s on 4 vCPUs (Intel Xeon)."]}}